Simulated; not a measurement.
{"formula": "Na4Ni(P2O7)F2", "space_group": "Imma", "property": "infrared spectrum", "method": {"name": "r²SCAN+U (U = 2.4 eV on Ni), from the harmonic vibrations at Γ and the Born charges, with those charges from Berry phases, and with the electronic permittivity in HSE06", "program": "dft", "known_error": "In our tests of r²SCAN on 200 measured infrared and Raman lines of 41 crystals, half of the frequencies were within 1.6% and nine in ten within 7%, soft ones worst, but no intensity was compared with a measurement; none of those tests was on a magnet."}, "notes": ["In our tests HSE06's electronic permittivity was 5% below the measured one in MnO, and 7 to 25% below PBEsol+U's in four oxides.", "By symmetry, the optical modes are 12Ag + 8B1g + 9B2g + 13B3g, seen in Raman spectra alone; 16B1u + 14B2u + 12B3u, seen in infrared spectra alone; and 9Au, seen in neither.", "Only a few kinds of bond are examined in naming a mode's motion, so it may also stretch others.", "The lines are at their harmonic, transverse frequencies, and a negative one is imaginary. Stability away from Γ wasn't calculated. Intensities are areas, averaged over directions and for a mole of the formula as it's written. A relative one has the largest as 100, and is null where symmetry forbids the line. Brackets give the direction of the field that is absorbed. Only the main shares of the kinetic energy are given.", "The remaining notes are on the crystal's structure and ground state.", "In our tests on oxides of divalent Mn or Ni, the gap in r²SCAN with a U was mostly too narrow, by up to 1.8 eV.", "r²SCAN+U can choose the wrong magnetic order, or give one to a crystal that really has none."], "values": {"infrared_active_lines": 42, "strongest_line_cm-1": null, "as_calculated_for_the_unstable_structure": {"strongest_line_cm-1": 1087, "its_intensity_km_per_mol": 1384, "total_intensity_km_per_mol": 6265, "highest_polar_longitudinal_frequency_cm-1": 1218, "lines": [{"frequency_cm-1": -85, "symmetry": "B3u (∥ a)", "relative_intensity": 7, "raman_active": false, "kinetic_energy": "Na 49%, F 49%"}, {"frequency_cm-1": -56, "symmetry": "B1u (∥ c)", "relative_intensity": 10, "raman_active": false, "kinetic_energy": "Na 57%, F 41%"}, {"frequency_cm-1": 51, "symmetry": "B1g", "relative_intensity": null, "raman_active": true, "kinetic_energy": "Na 97%"}, {"frequency_cm-1": 72, "symmetry": "Au", "relative_intensity": null, "raman_active": false, "kinetic_energy": "F 68%, Na 19%"}, {"frequency_cm-1": 85, "symmetry": "B3u (∥ a)", "relative_intensity": 0, "raman_active": false, "kinetic_energy": "O 55%, Ni 19%, Na 18%"}, {"frequency_cm-1": 91, "symmetry": "B3g", "relative_intensity": null, "raman_active": true, "kinetic_energy": "O 50%, P 30%, Na 20%"}, {"frequency_cm-1": 110, "symmetry": "B2u (∥ b)", "relative_intensity": 1, "raman_active": false, "kinetic_energy": "Na 58%, O 21%"}, {"frequency_cm-1": 116, "symmetry": "B2g", "relative_intensity": null, "raman_active": true, "kinetic_energy": "Na 78%, O 20%"}, {"frequency_cm-1": 116, "symmetry": "B1g", "relative_intensity": null, "raman_active": true, "kinetic_energy": "Na 68%, O 23%"}, {"frequency_cm-1": 117, "symmetry": "Au", "relative_intensity": null, "raman_active": false, "kinetic_energy": "Na 41%, O 23%, Ni 23%"}, {"frequency_cm-1": 122, "symmetry": "B2u (∥ b)", "relative_intensity": 0, "raman_active": false, "kinetic_energy": "F 82%"}, {"frequency_cm-1": 129, "symmetry": "B3u (∥ a)", "relative_intensity": 2, "raman_active": false, "kinetic_energy": "Na 43%, F 28%, Ni 20%"}, {"frequency_cm-1": 135, "symmetry": "B1g", "relative_intensity": null, "raman_active": true, "kinetic_energy": "Na 82%, O 18%"}, {"frequency_cm-1": 138, "symmetry": "B3g", "relative_intensity": null, "raman_active": true, "kinetic_energy": "Na 93%"}, {"frequency_cm-1": 139, "symmetry": "B2g", "relative_intensity": null, "raman_active": true, "kinetic_energy": "O 56%, P 29%", "motion": "shifts P₂O₇ groups"}, {"frequency_cm-1": 142, "symmetry": "Au", "relative_intensity": null, "raman_active": false, "kinetic_energy": "Na 30%, O 29%, F 18%"}, {"frequency_cm-1": 146, "symmetry": "B1u (∥ c)", "relative_intensity": 0, "raman_active": false, "kinetic_energy": "Na 52%, F 27%"}, {"frequency_cm-1": 150, "symmetry": "B1u (∥ c)", "relative_intensity": 0, "raman_active": false, "kinetic_energy": "Na 59%, F 28%"}, {"frequency_cm-1": 156, "symmetry": "B3u (∥ a)", "relative_intensity": 0, "raman_active": false, "kinetic_energy": "Na 78%"}, {"frequency_cm-1": 157, "symmetry": "Ag", "relative_intensity": null, "raman_active": true, "kinetic_energy": "Na 65%, O 26%"}, {"frequency_cm-1": 167, "symmetry": "B1u (∥ c)", "relative_intensity": 1, "raman_active": false, "kinetic_energy": "Na 33%, O 28%, F 24%"}, {"frequency_cm-1": 168, "symmetry": "B3g", "relative_intensity": null, "raman_active": true, "kinetic_energy": "Na 48%, O 22%, F 15%"}, {"frequency_cm-1": 171, "symmetry": "Ag", "relative_intensity": null, "raman_active": true, "kinetic_energy": "O 36%, Na 34%, P 22%"}, {"frequency_cm-1": 174, "symmetry": "B2u (∥ b)", "relative_intensity": 1, "raman_active": false, "kinetic_energy": "Ni 31%, O 25%, Na 20%"}, {"frequency_cm-1": 179, "symmetry": "B1g", "relative_intensity": null, "raman_active": true, "kinetic_energy": "O 58%, Na 28%"}, {"frequency_cm-1": 184, "symmetry": "B2g", "relative_intensity": null, "raman_active": true, "kinetic_energy": "O 78%, Na 20%"}, {"frequency_cm-1": 188, "symmetry": "B3u (∥ a)", "relative_intensity": 6, "raman_active": false, "kinetic_energy": "Na 69%"}, {"frequency_cm-1": 189, "symmetry": "Au", "relative_intensity": null, "raman_active": false, "kinetic_energy": "O 53%, Na 32%"}, {"frequency_cm-1": 195, "symmetry": "Au", "relative_intensity": null, "raman_active": false, "kinetic_energy": "Na 76%"}, {"frequency_cm-1": 199, "symmetry": "B3u (∥ a)", "relative_intensity": 1, "raman_active": false, "kinetic_energy": "O 60%, Ni 30%", "motion": "bends P₂O₇ groups"}, {"frequency_cm-1": 200, "symmetry": "B1g", "relative_intensity": null, "raman_active": true, "kinetic_energy": "O 73%, Na 24%", "motion": "bends P₂O₇ groups"}, {"frequency_cm-1": 205, "symmetry": "B2g", "relative_intensity": null, "raman_active": true, "kinetic_energy": "Na 84%"}, {"frequency_cm-1": 206, "symmetry": "B2u (∥ b)", "relative_intensity": 0, "raman_active": false, "kinetic_energy": "Na 49%, F 37%"}, {"frequency_cm-1": 206, "symmetry": "B3g", "relative_intensity": null, "raman_active": true, "kinetic_energy": "Na 80%"}, {"frequency_cm-1": 209, "symmetry": "B1u (∥ c)", "relative_intensity": 5, "raman_active": false, "kinetic_energy": "Na 71%, F 18%"}, {"frequency_cm-1": 218, "symmetry": "B2u (∥ b)", "relative_intensity": 17, "raman_active": false, "kinetic_energy": "Na 77%"}, {"frequency_cm-1": 219, "symmetry": "Ag", "relative_intensity": null, "raman_active": true, "kinetic_energy": "Na 85%"}, {"frequency_cm-1": 229, "symmetry": "B3u (∥ a)", "relative_intensity": 10, "raman_active": false, "kinetic_energy": "O 44%, Ni 38%"}, {"frequency_cm-1": 230, "symmetry": "B3g", "relative_intensity": null, "raman_active": true, "kinetic_energy": "O 33%, Na 28%, F 27%"}, {"frequency_cm-1": 235, "symmetry": "B1u (∥ c)", "relative_intensity": 0, "raman_active": false, "kinetic_energy": "Ni 57%, O 25%"}, {"frequency_cm-1": 243, "symmetry": "B3g", "relative_intensity": null, "raman_active": true, "kinetic_energy": "Na 67%, O 20%"}, {"frequency_cm-1": 251, "symmetry": "Au", "relative_intensity": null, "raman_active": false, "kinetic_energy": "O 63%, Ni 32%"}, {"frequency_cm-1": 252, "symmetry": "B2g", "relative_intensity": null, "raman_active": true, "kinetic_energy": "O 96%", "motion": "bends P₂O₇ groups"}, {"frequency_cm-1": 259, "symmetry": "B3u (∥ a)", "relative_intensity": 8, "raman_active": false, "kinetic_energy": "O 54%, Ni 39%"}, {"frequency_cm-1": 276, "symmetry": "Ag", "relative_intensity": null, "raman_active": true, "kinetic_energy": "Na 48%, F 39%"}, {"frequency_cm-1": 277, "symmetry": "B1u (∥ c)", "relative_intensity": 0, "raman_active": false, "kinetic_energy": "O 32%, Na 30%, Ni 22%"}, {"frequency_cm-1": 292, "symmetry": "B2u (∥ b)", "relative_intensity": 1, "raman_active": false, "kinetic_energy": "Ni 39%, O 34%, P 18%", "motion": "stretches Ni–O"}, {"frequency_cm-1": 303, "symmetry": "Ag", "relative_intensity": null, "raman_active": true, "kinetic_energy": "O 73%", "motion": "bends P₂O₇ groups"}, {"frequency_cm-1": 304, "symmetry": "B1u (∥ c)", "relative_intensity": 18, "raman_active": false, "kinetic_energy": "O 40%, Na 31%, Ni 21%"}, {"frequency_cm-1": 332, "symmetry": "Ag", "relative_intensity": null, "raman_active": true, "kinetic_energy": "Na 34%, F 31%, O 30%"}, {"frequency_cm-1": 333, "symmetry": "B3g", "relative_intensity": null, "raman_active": true, "kinetic_energy": "O 81%", "motion": "bends P₂O₇ groups"}, {"frequency_cm-1": 335, "symmetry": "B1g", "relative_intensity": null, "raman_active": true, "kinetic_energy": "O 90%", "motion": "bends P₂O₇ groups"}, {"frequency_cm-1": 336, "symmetry": "B2u (∥ b)", "relative_intensity": 0, "raman_active": false, "kinetic_energy": "F 65%, Na 23%"}, {"frequency_cm-1": 347, "symmetry": "B3g", "relative_intensity": null, "raman_active": true, "kinetic_energy": "Na 48%, F 38%"}, {"frequency_cm-1": 350, "symmetry": "B2u (∥ b)", "relative_intensity": 0, "raman_active": false, "kinetic_energy": "O 79%", "motion": "bends P₂O₇ groups"}, {"frequency_cm-1": 357, "symmetry": "B1u (∥ c)", "relative_intensity": 0, "raman_active": false, "kinetic_energy": "O 65%, P 21%", "motion": "bends P₂O₇ groups"}, {"frequency_cm-1": 364, "symmetry": "Au", "relative_intensity": null, "raman_active": false, "kinetic_energy": "O 80%", "motion": "bends P₂O₇ groups"}, {"frequency_cm-1": 374, "symmetry": "Ag", "relative_intensity": null, "raman_active": true, "kinetic_energy": "O 46%, P 22%, Na 18%", "motion": "bends P₂O₇ groups"}, {"frequency_cm-1": 389, "symmetry": "B1u (∥ c)", "relative_intensity": 5, "raman_active": false, "kinetic_energy": "F 54%, Ni 40%", "motion": "stretches Ni–F"}, {"frequency_cm-1": 434, "symmetry": "B2g", "relative_intensity": null, "raman_active": true, "kinetic_energy": "F 64%, O 36%", "motion": "stretches Ni–F"}, {"frequency_cm-1": 434, "symmetry": "B2u (∥ b)", "relative_intensity": 14, "raman_active": false, "kinetic_energy": "F 71%, Na 27%"}, {"frequency_cm-1": 434, "symmetry": "B1u (∥ c)", "relative_intensity": 0, "raman_active": false, "kinetic_energy": "F 64%, Na 29%"}, {"frequency_cm-1": 464, "symmetry": "B3u (∥ a)", "relative_intensity": 6, "raman_active": false, "kinetic_energy": "O 62%, F 30%", "motion": "bends P₂O₇ groups"}, {"frequency_cm-1": 475, "symmetry": "Ag", "relative_intensity": null, "raman_active": true, "kinetic_energy": "O 92%", "motion": "bends P₂O₇ groups"}, {"frequency_cm-1": 484, "symmetry": "B3u (∥ a)", "relative_intensity": 7, "raman_active": false, "kinetic_energy": "F 49%, O 38%", "motion": "stretches Ni–F"}, {"frequency_cm-1": 484, "symmetry": "B1u (∥ c)", "relative_intensity": 5, "raman_active": false, "kinetic_energy": "O 83%", "motion": "bends P₂O₇ groups"}, {"frequency_cm-1": 496, "symmetry": "B2g", "relative_intensity": null, "raman_active": true, "kinetic_energy": "O 67%, F 32%", "motion": "bends P₂O₇ groups"}, {"frequency_cm-1": 514, "symmetry": "B3g", "relative_intensity": null, "raman_active": true, "kinetic_energy": "O 71%, P 29%", "motion": "bends P₂O₇ groups"}, {"frequency_cm-1": 518, "symmetry": "B2u (∥ b)", "relative_intensity": 2, "raman_active": false, "kinetic_energy": "O 71%, P 28%", "motion": "bends P₂O₇ groups"}, {"frequency_cm-1": 535, "symmetry": "B1g", "relative_intensity": null, "raman_active": true, "kinetic_energy": "O 77%, P 23%", "motion": "bends P₂O₇ groups"}, {"frequency_cm-1": 553, "symmetry": "B2u (∥ b)", "relative_intensity": 35, "raman_active": false, "kinetic_energy": "O 66%, P 29%", "motion": "bends P₂O₇ groups"}, {"frequency_cm-1": 562, "symmetry": "B3g", "relative_intensity": null, "raman_active": true, "kinetic_energy": "O 67%, P 31%", "motion": "bends P₂O₇ groups"}, {"frequency_cm-1": 562, "symmetry": "Au", "relative_intensity": null, "raman_active": false, "kinetic_energy": "O 76%, P 20%", "motion": "bends P₂O₇ groups"}, {"frequency_cm-1": 572, "symmetry": "B3u (∥ a)", "relative_intensity": 7, "raman_active": false, "kinetic_energy": "O 75%, P 22%", "motion": "bends P₂O₇ groups"}, {"frequency_cm-1": 579, "symmetry": "B2g", "relative_intensity": null, "raman_active": true, "kinetic_energy": "O 77%, P 22%", "motion": "bends P₂O₇ groups"}, {"frequency_cm-1": 613, "symmetry": "B1u (∥ c)", "relative_intensity": 3, "raman_active": false, "kinetic_energy": "O 79%, P 20%", "motion": "bends P₂O₇ groups"}, {"frequency_cm-1": 624, "symmetry": "Ag", "relative_intensity": null, "raman_active": true, "kinetic_energy": "O 84%, P 15%", "motion": "bends P₂O₇ groups"}, {"frequency_cm-1": 711, "symmetry": "B1u (∥ c)", "relative_intensity": 8, "raman_active": false, "kinetic_energy": "O 52%, P 48%", "motion": "stretches P–O symmetrically"}, {"frequency_cm-1": 729, "symmetry": "Ag", "relative_intensity": null, "raman_active": true, "kinetic_energy": "O 54%, P 46%", "motion": "stretches P–O symmetrically"}, {"frequency_cm-1": 844, "symmetry": "B3g", "relative_intensity": null, "raman_active": true, "kinetic_energy": "O 81%, P 19%", "motion": "stretches P–O antisymmetrically"}, {"frequency_cm-1": 855, "symmetry": "B2u (∥ b)", "relative_intensity": 49, "raman_active": false, "kinetic_energy": "O 82%, P 18%", "motion": "stretches P–O antisymmetrically"}, {"frequency_cm-1": 975, "symmetry": "B3g", "relative_intensity": null, "raman_active": true, "kinetic_energy": "O 97%", "motion": "stretches P–O symmetrically"}, {"frequency_cm-1": 983, "symmetry": "B2u (∥ b)", "relative_intensity": 0, "raman_active": false, "kinetic_energy": "O 97%", "motion": "stretches P–O symmetrically"}, {"frequency_cm-1": 1020, "symmetry": "B1u (∥ c)", "relative_intensity": 19, "raman_active": false, "kinetic_energy": "O 82%, P 18%", "motion": "stretches P–O symmetrically"}, {"frequency_cm-1": 1038, "symmetry": "Ag", "relative_intensity": null, "raman_active": true, "kinetic_energy": "O 81%, P 19%", "motion": "stretches P–O symmetrically"}, {"frequency_cm-1": 1077, "symmetry": "B1g", "relative_intensity": null, "raman_active": true, "kinetic_energy": "O 57%, P 43%", "motion": "stretches P–O antisymmetrically"}, {"frequency_cm-1": 1087, "symmetry": "B3u (∥ a)", "relative_intensity": 100, "raman_active": false, "kinetic_energy": "O 56%, P 44%", "motion": "stretches P–O antisymmetrically"}, {"frequency_cm-1": 1104, "symmetry": "Au", "relative_intensity": null, "raman_active": false, "kinetic_energy": "O 58%, P 42%", "motion": "stretches P–O antisymmetrically"}, {"frequency_cm-1": 1139, "symmetry": "B2g", "relative_intensity": null, "raman_active": true, "kinetic_energy": "O 57%, P 42%", "motion": "stretches P–O antisymmetrically"}, {"frequency_cm-1": 1156, "symmetry": "B3g", "relative_intensity": null, "raman_active": true, "kinetic_energy": "O 57%, P 43%", "motion": "stretches P–O antisymmetrically"}, {"frequency_cm-1": 1164, "symmetry": "B1u (∥ c)", "relative_intensity": 72, "raman_active": false, "kinetic_energy": "O 56%, P 44%", "motion": "stretches P–O antisymmetrically"}, {"frequency_cm-1": 1174, "symmetry": "B2u (∥ b)", "relative_intensity": 31, "raman_active": false, "kinetic_energy": "O 56%, P 43%", "motion": "stretches P–O antisymmetrically"}, {"frequency_cm-1": 1188, "symmetry": "Ag", "relative_intensity": null, "raman_active": true, "kinetic_energy": "O 55%, P 45%", "motion": "stretches P–O antisymmetrically"}]}}, "structure": {"cell": {"a": 7.035, "b": 14.954, "c": 7.759}, "sites": [["Na", "8g", 0.25, 0.0167, 0.25], ["Na", "8h", 0, 0.1389, 0.9513], ["Ni", "4c", 0.25, 0.25, 0.25], ["P", "8h", 0, 0.1524, 0.5311], ["O", "4e", 0, 0.25, 0.6291], ["O", "8h", 0, 0.0847, 0.6745], ["O", "16j", 0.1803, 0.1495, 0.422], ["F", "4a", 0, 0, 0], ["F", "4e", 0, 0.25, 0.1329]], "relaxed_in": "r²SCAN+U (U = 2.4 eV on Ni)", "starting_structure": "a calculated one from the Materials Project"}, "ground_state": {"method": "r²SCAN+U", "program": "dft", "energy_above_hull_meV_per_atom": 0, "magnetic_order": "antiferromagnetic"}, "notes_on_the_results": {"notes": ["No line or strength counts as a value, since the structure is unstable.", "The Born charges, as means over directions and each element's atoms, are 1.10 for Na, 1.94 for Ni, 3.11 for P, −1.49 for O and −1.08 for F. A line's dipole needn't follow from the mean Born charges, since their principal values run from 1.65 to 2.36 for Ni, from −2.61 to −0.90 for O and from −1.58 to −0.61 for F.", "An imaginary frequency means that in r²SCAN+U the crystal would distort along that vibration. Moving the atoms along the vibration at 85i cm⁻¹ would lower the space group to Ima2."]}, "run_times": {"this_property": ["r²SCAN+U finite-difference Γ-point phonons with their ground state (32 atoms, 32 k-points, spin-polarised): 18 min on 16 vCPUs (Intel Xeon).", "r²SCAN+U single point with Berry-phase polarisation, 32 runs (32 atoms, 4×4×4 k-mesh, spin-polarised): 37 s to 1.9 min each on 16 vCPUs, summing to 41 min.", "HSE06 single point (32 atoms, 9 k-points, spin-polarised): 50 s on 16 vCPUs (Intel Xeon).", "HSE06 DFPT permittivity and Born charges with their ground state (32 atoms, 9 k-points, further k-points of its own for the field's response, spin-polarised): 11 min on 32 vCPUs (AMD EPYC).", "Together these used 21 vCPU-hours."]}}